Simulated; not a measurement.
{"formula": "Fe3TiSb2(PO4)6", "space_group": "P1", "property": "relaxed structure and formation energy", "method": {"name": "r²SCAN+U (U = 2.5 eV on Fe and 1.4 eV on Ti)", "program": "dft", "known_error": "On oxides and halides with a U in our tests, it missed measured formation enthalpies by 0.03 eV per atom and volumes by 1% on average. Its competing phases and elements may have used any of our builds. Put on one zero, their energies agreed within 0.13 meV per atom in nine of ten, but about one magnetic run in fifty ended in another state."}, "notes": ["The values with spin–orbit coupling rest on a further run, with no atom moved and the spins started along c. All the others leave it out.", "The hull is built from a list of measured and predicted phases of these elements, in the same method. Most of those were relaxed by a learned potential and then loosely by DFT, which in a few left the potential's cell as it was.", "The energies of the metals with a U, and of O₂, F₂ and Cl₂, each have a shift that is fitted to measured formation enthalpies.", "A label such as Fe1 counts that element's sites, in the structure's order.", "The formation energy is relative to Fe's fitted energy, Ti's fitted energy, rhombohedral Sb, black P (measured enthalpies usually start from red P or else from white P, which lies higher) and O₂'s fitted energy.", "In our tests on oxides, the gap in r²SCAN with a U missed measured ones by 0.5 eV on average, and was about as often too wide as too narrow.", "r²SCAN+U can choose the wrong magnetic order, or give one to a crystal that really has none.", "With a U, an order of the d orbitals can distort a crystal far more than it really does."], "caution": "Some of these results are doubtful; see the notes after them.", "structure": {"cell": {"a": 8.606, "b": 8.608, "c": 8.895, "alpha": 61.13, "beta": 61.55, "gamma": 60.01}, "sites": [["Fe", "1a", 0, 0, 0], ["Fe", "1a", 0.1929, 0.198, 0.4129], ["Fe", "1a", 0.7012, 0.7011, 0.8985], ["Ti", "1a", 0.4992, 0.5012, 0.4983], ["Sb", "1a", 0.3283, 0.3375, 0.9988], ["Sb", "1a", 0.8405, 0.8423, 0.4776], ["P", "1a", 0.104, 0.4032, 0.6872], ["P", "1a", 0.3211, 0.8962, 0.1817], ["P", "1a", 0.4036, 0.8091, 0.6832], ["P", "1a", 0.598, 0.32, 0.1882], ["P", "1a", 0.8081, 0.1045, 0.6872], ["P", "1a", 0.8918, 0.6, 0.1887], ["O", "1a", 0.0795, 0.2456, 0.8619], ["O", "1a", 0.091, 0.4326, 0.193], ["O", "1a", 0.1386, 0.3677, 0.5196], ["O", "1a", 0.141, 0.8995, 0.1885], ["O", "1a", 0.2486, 0.8189, 0.8577], ["O", "1a", 0.26, 0.4652, 0.6557], ["O", "1a", 0.2831, 0.095, 0.188], ["O", "1a", 0.3672, 0.9762, 0.5146], ["O", "1a", 0.3779, 0.7476, 0.3489], ["O", "1a", 0.4311, 0.2871, 0.1882], ["O", "1a", 0.4637, 0.6223, 0.6537], ["O", "1a", 0.4828, 0.8787, 0.0076], ["O", "1a", 0.5195, 0.3764, 0.3556], ["O", "1a", 0.5887, 0.8067, 0.6848], ["O", "1a", 0.6204, 0.2624, 0.6606], ["O", "1a", 0.6339, 0.4811, 0.0137], ["O", "1a", 0.7452, 0.5204, 0.3502], ["O", "1a", 0.7646, 0.1368, 0.2012], ["O", "1a", 0.8033, 0.9214, 0.6905], ["O", "1a", 0.8244, 0.0744, 0.8606], ["O", "1a", 0.8771, 0.6374, 0.0095], ["O", "1a", 0.8927, 0.766, 0.2052], ["O", "1a", 0.919, 0.5866, 0.6904], ["O", "1a", 0.9729, 0.1413, 0.5179]], "relaxed_in": "r²SCAN+U (U = 2.5 eV on Fe and 1.4 eV on Ti)", "before_relaxation": {"source": "a calculated one from the Materials Project", "space_group": "R3", "cell": {"a": 8.744, "c": 22.009}, "sites": [["Fe", "3a", 0, 0, 0], ["Fe", "3a", 0, 0, 0.195], ["Fe", "3a", 0, 0, 0.4921], ["Ti", "3a", 0, 0, 0.6988], ["Sb", "3a", 0, 0, 0.3449], ["Sb", "3a", 0, 0, 0.8581], ["P", "9b", 0.0025, 0.2886, 0.5934], ["P", "9b", 0.0367, 0.667, 0.7599], ["O", "9b", 0.0082, 0.2013, 0.5342], ["O", "9b", 0.0082, 0.8302, 0.7557], ["O", "9b", 0.0095, 0.8071, 0.0357], ["O", "9b", 0.0121, 0.1906, 0.65], ["O", "9b", 0.0227, 0.194, 0.266], ["O", "9b", 0.1295, 0.6809, 0.8193], ["O", "9b", 0.1696, 0.683, 0.0913], ["O", "9b", 0.1734, 0.4828, 0.5928]]}}, "values": {"formation_energy_eV_per_atom": -2.259, "energy_above_hull_meV_per_atom": 52, "band_gap_eV": 0.51, "gap_is_direct": true, "least_direct_gap_eV": 0.51, "density_g_per_cm3": 3.59, "volume_Å3_per_atom": 13.2, "magnetic_order": "ferrimagnetic", "kind_of_order_is_decided_in_this_method": true, "net_moment_μB_per_formula_unit": 4.0, "formation_energy_with_spin_orbit_eV_per_atom": -2.257, "band_gap_with_spin_orbit_eV": 0.51, "dimensions_of_bonding": 3, "is_polar": true, "nearest_neighbours_Å": {"P–O": 1.5, "Fe–O": 1.86, "Ti–O": 1.93, "Sb–O": 2.03}, "neighbours": {"Fe1": "6 O at 2.07 to 2.22 Å [FeO₆ octahedron, angles 78 to 99°]", "Fe2": "6 O (3 at 1.86 to 1.87 and 3 at 2.17 to 2.23 Å) [FeO₆ octahedron, uneven bonds, angles 70 to 104°]", "Fe3": "6 O (3 at 1.91, 2 at 2.13 and 1 at 2.14 Å) [FeO₆ octahedron, uneven bonds, angles 72 to 103°]", "Ti": "6 O (3 at 1.93, 2 at 1.94 and 1 at 1.96 Å) [TiO₆ octahedron, angles 87 to 93°]", "Sb1": "6 O (3 at 2.03 to 2.04 and 3 at 2.95 to 2.99 Å) [distorted SbO₃ trigonal pyramid; 5 more O at 3.41 to 3.49 Å]", "Sb2": "6 O (3 at 2.12 to 2.14 and 3 at 2.59 to 2.69 Å) [distorted SbO₃ trigonal pyramid]", "P1, P2, P3, P4, P5 and P6": "4 O at 1.50 to 1.60 Å", "O1, O5 and O20": "1 P at 1.50 Å and 1 Fe at 2.07 to 2.15 Å (P–O–Fe 144 to 147°)", "O2, O7, O10, O14, O19 and O23": "1 P at 1.58 to 1.60 Å, 1 Sb at 2.03 to 2.14 Å and 1 Fe at 2.13 to 2.23 Å", "O3, O8, O12, O16, O21 and O24": "1 P at 1.52 to 1.53 Å and 1 Fe at 1.86 to 1.91 Å (P–O–Fe 142 to 149°)", "O4, O18 and O22": "1 P at 1.51 Å, 1 Fe at 2.13 to 2.22 Å (P–O–Fe 132 to 136°) and 1 Sb at 2.59 to 2.69 Å", "O6": "1 P at 1.54 Å, 1 Ti at 1.94 Å (P–O–Ti 147°) and 1 Sb at 2.95 Å", "O9, O11, O13, O15 and O17": "1 P at 1.52 to 1.54 Å and 1 Ti at 1.93 to 1.96 Å (P–O–Ti 146 to 158°)"}, "shortest_distances_of_other_pairs_Å": {"Fe–Sb": 3.07, "Sb–P": 3.35, "Ti–Sb": 3.71}, "lowest_mixture_of_other_formulas": [{"formula": "Fe7(PO4)6", "space_group": "P-1", "share_of_atoms": 0.411, "formation_energy_eV_per_atom": -2.199, "structure_is_from": "the Materials Project"}, {"formula": "SbPO4", "space_group": "P2_1/m", "share_of_atoms": 0.3, "formation_energy_eV_per_atom": -2.124, "structure_is_from": "the Materials Project"}, {"formula": "TiP2O7", "space_group": "P2_1/c", "share_of_atoms": 0.167, "formation_energy_eV_per_atom": -2.761, "structure_is_by_analogy": true}, {"formula": "FeTi4(PO4)6", "space_group": "R-3", "share_of_atoms": 0.097, "formation_energy_eV_per_atom": -2.76, "structure_is_from": "the Materials Project"}, {"formula": "FeSb2O6", "space_group": "P4_2/mnm", "share_of_atoms": 0.025, "formation_energy_eV_per_atom": -1.679, "structure_is_from": "the Materials Project"}], "energy_above_that_mixture_meV_per_atom": 52}, "notes_on_the_results": {"notes": ["DFT reaches this structure both by itself and after a learned potential has taken the relaxation's first steps. No distortion of lower symmetry was looked for, except any that an order of spins or orbitals brings, so the crystal may be unstable against one.", "The crystal's relaxation began in space group R3 with 36 atoms in the primitive cell, and didn't keep that symmetry.", "Through its 6 O, each Fe shares a face with 1 Sb, and corners with 6 P. Through its 6 O, Ti shares a face with 1 Sb, and corners with 6 P. Through its 6 O, Sb1 shares faces with 1 Fe and 1 Ti, and corners with 6 P. Through its 6 O, Sb2 shares faces with 2 Fe, and corners with 6 P. Through its 4 O, each P shares corners with 3 Fe, 1 Ti and 2 Sb.", "No other structure of this formula was found to lie lower.", "Occupations of the d shells' natural orbitals, out of 1 for each spin, with U = 2.5 eV on Fe and 1.4 eV on Ti: Fe2, majority 1.00, 0.99 × 4 and minority 0.21, 0.20, 0.13, 0.12, 0.10; Fe1, majority 1.00 × 3, 0.99 × 2 and minority 0.97, 0.09, 0.07, 0.03, 0.02; Fe3, majority 1.00, 0.99 × 4 and minority 0.22, 0.21, 0.11 × 2, 0.08; Ti, 0.27 × 2, 0.17 × 2, 0.16 in both spins.", "The electrons with a U may settle in several states, and this is the lowest that a search found in this cell. The orbitals with a U have less symmetry than the starting structure, and the atoms were free to follow.", "The band gap is direct, at the zone-boundary point k = (0, 0, 0.5). Both edges of the gap belong to the minority spin. Here k is in the reciprocal axes of the conventional cell."]}, "run_times": {"relaxation_and_ground_state": ["The learned potential PET-OMat, first guess at the structure, which DFT may not use (36 atoms): 20 s on 4 vCPUs (AMD EPYC).", "r²SCAN+U single point, 51 runs: from 14 s (36 atoms, 3×3×3 k-mesh, spin-polarised) to 6.3 min (72 atoms, 54 k-points, spin-polarised) on 16 vCPUs (AMD EPYC), summing to 1.7 h.", "r²SCAN+U search for the lowest filling of the orbitals, 2 runs (36 atoms, 9 k-points, spin-polarised, light settings): 15 to 16 min each on 4 vCPUs (AMD EPYC).", "r²SCAN+U search for the lowest filling of the orbitals, 3 runs (36 atoms, 8 k-points, spin-polarised, light settings): 66 s to 8.3 min each on 16 vCPUs (AMD EPYC), summing to 16 min.", "r²SCAN+U relaxation, 11 runs (spin-polarised): from 77 s (36 atoms, 3×3×3 k-mesh, 5 steps) to 9.4 min (36 atoms, 48 k-points, 14 steps) on 16 vCPUs (AMD EPYC), summing to 56 min.", "r²SCAN+U single point with band energies, 3 runs (36 atoms, spin-polarised): from 49 s (3×3×3 k-mesh, bands at 19 k-points) to 4.6 min (108 k-points, bands at 198 k-points) on 16 vCPUs (AMD EPYC), summing to 7.6 min.", "r²SCAN+U+SOC single point with band energies (36 atoms, 3×3×3 k-mesh, bands at 19 k-points): 2.9 min on 16 vCPUs (AMD EPYC).", "Together these used 51 vCPU-hours."]}}